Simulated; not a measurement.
{"formula": "Ti2V3Al3", "space_group": "Pmmm", "property": "relaxed structure and formation energy", "method": {"name": "r²SCAN", "program": "dft", "known_error": "On magnetic metals in our tests, it missed measured formation enthalpies by 0.08 eV per atom and volumes by 2% on average. Its competing phases and elements may have used any of our builds. Put on one zero, their energies agreed within 0.13 meV per atom in nine of ten, but about one magnetic run in fifty ended in another state."}, "notes": ["A learned potential took the relaxation's first steps, and DFT finished it. No distortion of lower symmetry was looked for, except any that an order of spins or orbitals brings, so the crystal may be unstable against one.", "The hull is built from a list of measured and predicted phases of these elements, in the same method. Most of those were relaxed by a learned potential and then loosely by DFT, which in a few left the potential's cell as it was.", "In our tests the cohesive energies of 22 transition metals missed by 0.4 eV per atom on average, and a compound carries its elements' errors in proportion.", "The states at the Fermi level are averaged over about 0.1 eV.", "A label such as V1 counts that element's sites, in the structure's order.", "The formation energy is relative to ω-Ti (lower in r²SCAN than its usual form), bcc V and fcc Al.", "Our list of phases has no other structure of this formula, so none was compared.", "r²SCAN can give a metal moments that are too large, or that the real one lacks, and can choose the wrong order."], "values": {"formation_energy_eV_per_atom": -0.276, "energy_above_hull_meV_per_atom": 85, "cohesive_energy_eV_per_atom": 4.55, "band_gap_eV": 0.0, "states_at_fermi_level_per_eV_per_atom": 0.44, "unenhanced_sommerfeld_coefficient_mJ_per_K2_per_mol_of_atoms": 1.05, "density_g_per_cm3": 4.55, "volume_Å3_per_atom": 15.03, "magnetic_order": "antiferromagnetic", "kind_of_order_is_decided_in_this_method": true, "net_moment_μB_per_formula_unit": 0.0, "dimensions_of_bonding": 3, "is_polar": false, "nearest_neighbours_Å": {"V–V": 2.7, "Al–Al": 2.71, "Ti–V": 2.71, "V–Al": 2.71}, "neighbours": {"Ti": "6 V (4 at 2.71 and 2 at 2.86 Å) and 6 Al (2 at 2.73, 2 at 2.77 and 2 at 2.90 Å) [cuboctahedron]", "V1": "4 V at 2.70 Å, 4 Al at 2.71 Å and 4 Ti at 2.86 Å [cuboctahedron]", "V2": "2 V at 2.70 Å, 4 Ti at 2.71 Å and 6 Al (2 at 2.80, 2 at 2.83 and 2 at 2.93 Å) [cuboctahedron]", "Al1": "8 V (4 at 2.71 and 4 at 2.83 Å) and 4 Ti at 2.73 Å [cuboctahedron]", "Al2": "4 Al at 2.71 Å, 4 Ti at 2.77 Å and 4 V at 2.93 Å [cuboctahedron]", "Al3": "4 Al at 2.71 Å, 4 V at 2.80 Å and 4 Ti at 2.90 Å [cuboctahedron]"}, "shortest_distances_of_other_pairs_Å": {"Ti–Ti": 3.62}, "lowest_mixture_of_other_formulas": [{"formula": "TiAl", "space_group": "P4/mmm", "share_of_atoms": 0.5, "formation_energy_eV_per_atom": -0.444, "structure_is_from": "the Materials Project"}, {"formula": "V3Al", "space_group": "Fm-3m", "share_of_atoms": 0.5, "formation_energy_eV_per_atom": -0.278, "structure_is_from": "our own calculations"}], "energy_above_that_mixture_meV_per_atom": 85}, "structure": {"cell": {"a": 3.622, "b": 4.019, "c": 8.258}, "sites": [["Ti", "2q", 0, 0, 0.2467], ["V", "1e", 0, 0.5, 0], ["V", "2t", 0.5, 0.5, 0.2422], ["Al", "1b", 0.5, 0, 0], ["Al", "1d", 0.5, 0, 0.5], ["Al", "1g", 0, 0.5, 0.5]], "relaxed_in": "r²SCAN", "before_relaxation": {"source": "a calculated one from the Alexandria database", "space_group": "Pmmm", "cell": {"a": 3.605, "b": 4.084, "c": 8.167}, "sites": [["Ti", "2q", 0, 0, 0.2474], ["V", "1e", 0, 0.5, 0], ["V", "2t", 0.5, 0.5, 0.2337], ["Al", "1b", 0.5, 0, 0], ["Al", "1d", 0.5, 0, 0.5], ["Al", "1g", 0, 0.5, 0.5]]}}, "run_times": {"relaxation_and_ground_state": ["The learned potential PET-OMat, first guess at the structure, which DFT may not use (8 atoms): 10 s on 4 vCPUs (AMD EPYC).", "r²SCAN single point (8 atoms, 80 k-points, spin-polarised): 29 s on 4 vCPUs (AMD EPYC).", "r²SCAN relaxation, 7 runs: from 10 s (8 atoms, 320 k-points, 7 steps) to 53 s (16 atoms, 189 k-points, spin-polarised, 6 steps) on 16 vCPUs (AMD EPYC), summing to 3.6 min.", "r²SCAN single point, 8 runs (8 atoms, light settings): from 12 s (252 k-points) to 29 s (252 k-points, spin-polarised) on 4 vCPUs (AMD EPYC), summing to 3.0 min.", "r²SCAN single point, 18 runs (spin-polarised): from 10 s (16 atoms, 160 k-points, light settings) to 33 s (16 atoms, 400 k-points) on 16 vCPUs (AMD EPYC), summing to 4.8 min.", "r²SCAN single point with band energies (16 atoms, 400 k-points, bands at 154 k-points, spin-polarised): 47 s on 16 vCPUs (AMD EPYC).", "Together these used 2.7 vCPU-hours."]}}